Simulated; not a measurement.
{"formula": "AgAlTe2", "space_group": "I-42d", "property": "shifts of the vibrations at Γ with pressure", "method": {"name": "harmonic modes at Γ, from force constants by displacements in r²SCAN+rVV10, in cells with 2% less and more volume, with the shape and atoms relaxed", "program": "The DFT code, with our own scripts for the modes and their slopes", "known_error": "In our tests on 14 insulators without moments, half of 62 measured slopes, all under 10 cm⁻¹ per GPa, were met within 0.4, and nine in ten within 1.1."}, "notes": ["A Grüneisen parameter is −d ln ν/d ln V, and a slope is that times the frequency over the bulk modulus, both at zero pressure and 0 K.", "Under 50 cm⁻¹ neither a Grüneisen parameter nor a slope counts as a value, since a small error in the forces can change them much.", "In our tests, two codes' Grüneisen parameters differed by up to 0.15 for lines above 170 cm⁻¹, and mostly by up to 0.4 for those from 90 to 150, and none under 90 was compared. For a line near 90 cm⁻¹ that pressure softens fast, they were −5.9 and −4.4.", "Polar modes are taken at their transverse frequencies.", "The values leave out spin–orbit coupling.", "The remaining notes are on the crystal's structure and ground state.", "r²SCAN+rVV10 puts Cu's and Ag's filled d levels too high, so such a compound's gap is typically 0.6 to 1.1 eV too narrow, and can close.", "With spin–orbit coupling a gap in r²SCAN+rVV10 is usually too narrow, so it needn't be nearer the real one than the gap without."], "values": {"highest_mode_slope_cm-1_per_GPa": 7.2, "highest_mode_gruneisen_parameter": 1.13, "least_gruneisen_parameter_of_modes_from_50_cm-1": -0.3, "modes": [{"frequency_cm-1": 29, "symmetry": "E", "allowed_in": "Raman and infrared", "gruneisen_parameter": null, "slope_cm-1_per_GPa": null, "kinetic_energy_and_motion": "Ag 55%, Te 43%"}, {"frequency_cm-1": 56, "symmetry": "B2", "allowed_in": "Raman and infrared", "gruneisen_parameter": -0.3, "slope_cm-1_per_GPa": -0.4, "kinetic_energy_and_motion": "Te 47%, Ag 41%"}, {"frequency_cm-1": 120, "symmetry": "E", "allowed_in": "Raman and infrared", "gruneisen_parameter": 2.1, "slope_cm-1_per_GPa": 5.0, "kinetic_energy_and_motion": "Ag 50%, Te 46%; stretches Ag–Te"}, {"frequency_cm-1": 130, "symmetry": "A1", "allowed_in": "Raman", "gruneisen_parameter": 1.5, "slope_cm-1_per_GPa": 3.9, "kinetic_energy_and_motion": "Te 100%"}, {"frequency_cm-1": 133, "symmetry": "B2", "allowed_in": "Raman and infrared", "gruneisen_parameter": 2.0, "slope_cm-1_per_GPa": 5.3, "kinetic_energy_and_motion": "Te 67%, Ag 31%; stretches Ag–Te"}, {"frequency_cm-1": 136, "symmetry": "E", "allowed_in": "Raman and infrared", "gruneisen_parameter": 2.5, "slope_cm-1_per_GPa": 6.8, "kinetic_energy_and_motion": "Te 59%, Ag 41%; stretches Ag–Te"}, {"frequency_cm-1": 287, "symmetry": "B2", "allowed_in": "Raman and infrared", "gruneisen_parameter": 1.48, "slope_cm-1_per_GPa": 8.5, "kinetic_energy_and_motion": "Al 80%, Te 20%; stretches Al–Te"}, {"frequency_cm-1": 294, "symmetry": "E", "allowed_in": "Raman and infrared", "gruneisen_parameter": 1.58, "slope_cm-1_per_GPa": 9.3, "kinetic_energy_and_motion": "Al 84%, Te 16%; stretches Al–Te"}, {"frequency_cm-1": 316, "symmetry": "E", "allowed_in": "Raman and infrared", "gruneisen_parameter": 1.14, "slope_cm-1_per_GPa": 7.2, "kinetic_energy_and_motion": "Al 91%; stretches Al–Te"}, {"frequency_cm-1": 318, "symmetry": "B1", "allowed_in": "Raman", "gruneisen_parameter": 1.13, "slope_cm-1_per_GPa": 7.2, "kinetic_energy_and_motion": "Al 94%; stretches Al–Te"}], "other_modes_as_cm-1_and_gruneisen_parameter": [[57, 0.2], [75, -0.2], [122, 1.6], [134, 1.6], [149, 1.2]], "bulk_modulus_GPa": 50, "percent_change_of_axes_for_1_percent_of_volume": {"a": 0.32, "c": 0.37}}, "structure": {"cell": {"a": 6.346, "c": 12.017}, "sites": [["Ag", "4a", 0, 0, 0], ["Al", "4b", 0, 0, 0.5], ["Te", "8d", 0.2708, 0.25, 0.125]], "relaxed_in": "r²SCAN+rVV10", "starting_structure": "a measured one from the Crystallography Open Database"}, "ground_state": {"method": "r²SCAN+rVV10", "program": "dft", "energy_above_hull_meV_per_atom": 0, "magnetic_order": "none"}, "notes_on_the_results": {"notes": ["A separate calculation of its harmonic spectrum, by frozen waves, found no imaginary mode at its own wavevectors."]}, "run_times": {"this_property": ["r²SCAN+rVV10 relaxation in a fixed cell, 7 runs (8 atoms, 147 k-points): from 8 s (1 step) to 31 s (3 steps) on 16 vCPUs, summing to 2.6 min.", "r²SCAN+rVV10 finite-difference Γ-point phonons with their ground state, 3 runs (8 atoms, 75 k-points): 2.9 to 4.2 min each on 16 vCPUs (AMD EPYC), summing to 11 min.", "Together these used 3.7 vCPU-hours."]}}